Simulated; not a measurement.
{"formula": "CsIO3", "space_group": "R3m", "property": "relaxed structure and ground state", "method": {"name": "HSEsol", "program": "dft", "in_general": "The crystal is relaxed with density functional theory in a plane-wave PAW code, using HSEsol, a hybrid of PBEsol with a quarter of exact exchange at short range, with spin. DFT starts from a learned potential's guess (PET-MAD or PET-OMat) where that lies near the starting structure, and from the starting structure too where the guess goes far. A few collinear magnetic orders are tried wherever a moment survives, and the relaxation keeps the starting symmetry unless such an order lowers it. All this is at 0 K, for perfectly ordered crystals, without zero-point energy, spin–orbit coupling, a Hubbard U or long-range dispersion forces. Here r²SCAN relaxes each crystal first and searches its magnetic orders. HSEsol then relaxes it again on a coarser k-mesh, and its energy is corrected to the usual mesh by the change that r²SCAN shows between the two. In HSE06, where we tested it, that leaves an error of about 2 meV per atom in an insulator, and up to 20 in a metal. Where both functionals give a crystal no moments and a gap of over 0.15 eV, and r²SCAN shows that the coarser mesh displaces its structure, that is corrected in the same way.", "caveats": ["HSEsol keeps HSE06's screening length, which HSE06's authors chose partly by its agreement with 13 solids' measured band gaps, and this crystal may have been among them."]}, "structure": {"cell": {"a": 6.532, "c": 7.961}, "sites": [["Cs", "3a", 0, 0, 0], ["I", "3a", 0, 0, 0.484], ["O", "9b", 0.1403, 0.8597, 0.3783]], "relaxed_in": "HSEsol", "starting_structure": "a calculated one from the Open Quantum Materials Database", "before_relaxation": {"space_group": "R3m", "cell": {"a": 6.53, "c": 8.004}, "sites": [["Cs", "3a", 0, 0, 0], ["I", "3a", 0, 0, 0.4803], ["O", "9b", 0.1435, 0.8565, 0.373]]}}, "values": {"volume_Å3_per_atom": 19.61, "density_g_per_cm3": 5.21, "formation_energy_eV_per_atom": -0.94, "band_gap_eV": 4.2, "least_direct_gap_eV": 4.2, "magnetic_order": "none"}, "notes_on_the_results": {"notes": ["Relaxed CsIO₃: space group R3m, 5 atoms in the primitive cell, 19.61 Å³ per atom, 5.21 g/cm³", "Neighbours: Cs has 12 O (3 at 3.17, 6 at 3.30 and 3 at 3.40 Å) [CsO₁₂ cuboctahedron]. I has 3 O at 1.80 Å [IO₃ trigonal pyramid]. O has 1 I at 1.80 Å and 4 Cs (1 at 3.17, 2 at 3.30 and 1 at 3.40 Å).", "Formation energy: −0.940 eV per atom, from bcc Cs (space group Im-3m), solid I₂ (space group Cmce) and O₂ molecules.", "Magnetism: no moments.", "r²SCAN had relaxed the crystal to 20.63 Å³ per atom.", "Band gap (HSEsol): 4.20 eV, direct, at the zone-boundary point k = (0, 1, 0.5). On this structure r²SCAN's gap is 3.49 eV, and direct. Here k is in the reciprocal axes of the conventional cell."]}, "run_times": {"this_calculation": ["r²SCAN single point, 4 runs (5 atoms): from 5 s (32 k-points) to 10 s (500 k-points) on 4 vCPUs, summing to 31 s.", "r²SCAN relaxation (5 atoms, 108 k-points, 5 steps): 7 s on 4 vCPUs (AMD EPYC).", "HSEsol relaxation (5 atoms, 32 k-points, 5 steps): 21 s on 16 vCPUs (AMD EPYC).", "r²SCAN single point with band energies, 2 runs (5 atoms, 108 k-points): 8 s (bands at 17 k-points) and 11 s (bands at 104 k-points) on 4 vCPUs.", "HSEsol single point (5 atoms, 54 k-points): 6 s on 16 vCPUs (AMD EPYC).", "Together these used 11 vCPU-minutes."]}}